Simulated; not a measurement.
{"material": "amorphous Al₀.₅B₀.₅O₀.₃₃N₀.₇₈ on Si", "family": "amorphous insulators on silicon, germanium and other cubic channels", "design": {"channel": "Si", "host": "Al", "guest": "B", "share": 0.5, "nitrogen": 0.7}, "what": "one cell of amorphous Al₀.₅B₀.₅O₀.₃₃N₀.₇₈", "formula": "Al33B33N52O21", "method": "Quenched from the melt with the learned potential PET-MAD, which also gave the vibrations, and relaxed with its cell in r²SCAN (our DFT code). The gap with vibrations is from one snapshot, so its difference from the gap at rest is noisy. A gap is at Γ. It passes over one filled level for every 20 anions, and up to as many empty ones that are spread over fewer than ten atoms. The optical permittivity is from r²SCAN in VASP.", "check_against_measurements": {"summary": "This method failed its check, against internal photoemission from one group on 12 channels and photoemission from seven groups on silicon. Between channels, a change in the insulator's conduction edge over the channel's valence edge was 0.68 eV off (root mean square), where 0.5 was allowed and predicting no change gives 0.70. A change of insulator was 0.69 eV off for electrons, against 0.64, and 0.87 for holes, against 0.92. Without silica, both were about twice as far off as predicting no change. Against internal photoemission, the conduction edges of insulators other than silica lay 0.5 eV too low on silicon, on average, and 0.5 eV too high on germanium. Barriers for holes were 0.7 eV too high on average, and Al₂O₃'s and HfO₂'s on silicon 0.9 to 2.3 eV too high. Nine of the alloy channels weren't compared, SiGe among them. The channel's gap, which the barrier for electrons subtracts, is unchecked, as are the density, the permittivity and the bonds.", "properties": {}}, "caveats": ["By our own rule, a cell is partly crystallised if its cations' strongest Bragg peak is over half a perfect crystal's. Glassy ones have 0.15 to 0.4 of it, and some lie between.", "The hybrid's gaps of these glasses can miss those of real films by about 2 eV either way. Silica's is 9.9 eV against a measured 8.9 (Afanas'ev and Stesmans, 2000)."], "quench_ps": 14.1, "partly_crystallised": false, "density_g_cm3": 2.654, "optical_permittivity_zz": 3.533, "gap_ev": {"r2scan": 3.687, "hse06": 4.563, "dielectric_dependent_pbe0": 5.586, "dielectric_dependent_pbe0_with_vibrations": 5.375}, "cations": {"Al": {"anions_around": 4.394, "median_bond_angstrom": 1.883}, "B": {"anions_around": 3.03, "median_bond_angstrom": 1.453}}, "largest_force_left_ev_angstrom": 0.039, "structure_from_learned_potential": {"lattice_angstrom": [[11.329, 0.0, 0.0], [0.0, 11.329, 0.0], [0.0, 0.0, 11.329]], "sites_fractional": [["O", 0.6947, 0.6349, 0.2869], ["N", 0.3756, 0.6991, 0.6798], ["B", 0.8031, 0.1643, 0.0308], ["B", 0.6639, 0.349, 0.8175], ["Al", 0.6567, 0.7361, 0.4045], ["B", 0.7336, 0.4208, 0.3929], ["N", 0.2101, 0.8548, 0.7324], ["Al", 0.8128, 0.1847, 0.4726], ["Al", 0.5339, 0.8559, 0.1717], ["N", 0.2999, 0.3454, 0.849], ["O", 0.0476, 0.1056, 0.1776], ["N", 0.0929, 0.0369, 0.6572], ["N", 0.9853, 0.3779, 0.0208], ["Al", 0.343, 0.2249, 0.5605], ["O", 0.7802, 0.8733, 0.3819], ["B", 0.7866, 0.2643, 0.2355], ["N", 0.5341, 0.7396, 0.511], ["N", 0.6485, 0.1904, 0.4781], ["B", 0.4261, 0.5955, 0.7473], ["B", 0.4838, 0.6752, 0.6057], ["Al", 0.8632, 0.3898, 0.6582], ["N", 0.1553, 0.4229, 0.4445], ["O", 0.7145, 0.4316, 0.8866], ["B", 0.1213, 0.9049, 0.6568], ["N", 0.9294, 0.7387, 0.2985], ["Al", 0.546, 0.3109, 0.3797], ["N", 0.186, 0.2387, 0.6156], ["O", 0.0304, 0.6549, 0.9967], ["N", 0.6245, 0.4433, 0.4529], ["B", 0.3251, 0.8078, 0.0091], ["Al", 0.0959, 0.4061, 0.2985], ["N", 0.0274, 0.635, 0.6324], ["B", 0.1022, 0.7367, 0.0448], ["O", 0.982, 0.0243, 0.3684], ["Al", 0.5036, 0.6308, 0.9751], ["N", 0.6952, 0.0932, 0.0409], ["N", 0.3489, 0.8596, 0.4461], ["Al", 0.2979, 0.7148, 0.4107], ["O", 0.401, 0.3182, 0.4537], ["Al", 0.553, 0.9507, 0.6586], ["Al", 0.5812, 0.0701, 0.3933], ["N", 0.3624, 0.4284, 0.0494], ["O", 0.9146, 0.2812, 0.5449], ["O", 0.8477, 0.0432, 0.5549], ["N", 0.0955, 0.236, 0.8686], ["N", 0.3444, 0.9171, 0.9486], ["Al", 0.1918, 0.889, 0.8863], ["Al", 0.8645, 0.5722, 0.2635], ["O", 0.8817, 0.1419, 0.944], ["B", 0.3329, 0.8154, 0.7142], ["Al", 0.0332, 0.9727, 0.0982], ["Al", 0.0035, 0.0935, 0.85], ["N", 0.4192, 0.7482, 0.086], ["B", 0.3634, 0.9724, 0.4995], ["N", 0.2941, 0.0684, 0.543], ["B", 0.6904, 0.7949, 0.9776], ["B", 0.2637, 0.3708, 0.107], ["Al", 0.2059, 0.5444, 0.5265], ["O", 0.4821, 0.159, 0.3094], ["Al", 0.0966, 0.6765, 0.2929], ["N", 0.5649, 0.5217, 0.0879], ["N", 0.2632, 0.685, 0.2515], ["O", 0.6727, 0.0366, 0.2581], ["B", 0.4803, 0.8443, 0.4476], ["B", 0.0657, 0.5251, 0.6812], ["N", 0.8403, 0.4901, 0.4028], ["N", 0.657, 0.0759, 0.7233], ["N", 0.4824, 0.066, 0.8921], ["B", 0.8539, 0.7756, 0.3938], ["B", 0.2272, 0.2493, 0.9197], ["Al", 0.6315, 0.1088, 0.8862], ["Al", 0.6998, 0.4579, 0.0342], ["O", 0.4561, 0.2225, 0.6716], ["N", 0.4655, 0.4313, 0.2574], ["B", 0.0742, 0.7223, 0.5531], ["Al", 0.0773, 0.2943, 0.4982], ["O", 0.0769, 0.9837, 0.9457], ["B", 0.6449, 0.7816, 0.7872], ["N", 0.0709, 0.2344, 0.3394], ["B", 0.0734, 0.3009, 0.9786], ["Al", 0.7812, 0.9843, 0.6851], ["B", 0.4247, 0.1002, 0.2172], ["Al", 0.6411, 0.4801, 0.6109], ["O", 0.8835, 0.7561, 0.7877], ["N", 0.6738, 0.8253, 0.1003], ["N", 0.5015, 0.0181, 0.1415], ["N", 0.0317, 0.5396, 0.2298], ["B", 0.9509, 0.8171, 0.2011], ["Al", 0.6074, 0.5074, 0.2638], ["Al", 0.8734, 0.6794, 0.657], ["B", 0.4584, 0.4541, 0.131], ["N", 0.0457, 0.8465, 0.5723], ["N", 0.8325, 0.4962, 0.1134], ["N", 0.4093, 0.5507, 0.8681], ["B", 0.1897, 0.1065, 0.609], ["B", 0.3391, 0.7057, 0.17], ["B", 0.8794, 0.3736, 0.0813], ["O", 0.5834, 0.2679, 0.8696], ["Al", 0.3289, 0.426, 0.3592], ["N", 0.3114, 0.1113, 0.1704], ["Al", 0.6132, 0.2076, 0.6372], ["N", 0.0059, 0.4229, 0.7217], ["N", 0.5224, 0.5684, 0.6678], ["B", 0.8241, 0.5719, 0.4977], ["B", 0.8686, 0.856, 0.8462], ["N", 0.7071, 0.3496, 0.2864], ["N", 0.7976, 0.5371, 0.6189], ["N", 0.2392, 0.3669, 0.2292], ["N", 0.1439, 0.6847, 0.4536], ["O", 0.2955, 0.1463, 0.9129], ["B", 0.3554, 0.4451, 0.9157], ["N", 0.8175, 0.7021, 0.4902], ["Al", 0.3761, 0.0604, 0.0258], ["N", 0.8057, 0.271, 0.1055], ["O", 0.5432, 0.8285, 0.3244], ["B", 0.4249, 0.9594, 0.8543], ["Al", 0.9948, 0.9901, 0.5234], ["N", 0.696, 0.3384, 0.6943], ["N", 0.0642, 0.8113, 0.1455], ["N", 0.8813, 0.9217, 0.1594], ["Al", 0.8273, 0.0021, 0.2944], ["B", 0.7895, 0.8795, 0.0784], ["B", 0.6267, 0.0557, 0.1404], ["N", 0.2116, 0.7635, 0.9918], ["N", 0.1867, 0.2915, 0.04], ["N", 0.505, 0.9732, 0.4998], ["N", 0.4256, 0.9034, 0.7435], ["O", 0.3427, 0.5653, 0.4469], ["O", 0.1918, 0.5022, 0.6777], ["O", 0.8975, 0.9665, 0.7903], ["N", 0.8029, 0.8551, 0.9543], ["Al", 0.9932, 0.5309, 0.0716], ["N", 0.6823, 0.846, 0.6971], ["Al", 0.1825, 0.2038, 0.2057], ["Al", 0.1525, 0.3457, 0.7434], ["Al", 0.4205, 0.2153, 0.8275], ["N", 0.8522, 0.1724, 0.3058], ["B", 0.9901, 0.1421, 0.2989], ["N", 0.616, 0.7316, 0.8949]]}, "structure_after_r2scan": {"lattice_angstrom": [[11.404, 0.048, -0.021], [0.048, 11.342, 0.038], [-0.021, 0.038, 11.182]], "sites_fractional": [["O", 0.6902, 0.6369, 0.2871], ["N", 0.3736, 0.6972, 0.6769], ["B", 0.8032, 0.167, 0.025], ["B", 0.6611, 0.3479, 0.8204], ["Al", 0.6561, 0.7391, 0.4035], ["B", 0.7349, 0.4208, 0.3902], ["N", 0.2114, 0.8559, 0.7321], ["Al", 0.8115, 0.1864, 0.4718], ["Al", 0.5333, 0.8576, 0.1697], ["N", 0.3003, 0.3463, 0.8486], ["O", 0.0478, 0.107, 0.1759], ["N", 0.0912, 0.0378, 0.66], ["N", 0.9875, 0.3781, 0.0158], ["Al", 0.3414, 0.2236, 0.5618], ["O", 0.7801, 0.873, 0.3819], ["B", 0.7861, 0.2662, 0.2314], ["N", 0.5344, 0.7408, 0.5111], ["N", 0.648, 0.193, 0.4771], ["B", 0.4263, 0.5948, 0.7466], ["B", 0.4834, 0.6748, 0.6046], ["Al", 0.8631, 0.3884, 0.6617], ["N", 0.1554, 0.4228, 0.4467], ["O", 0.7095, 0.4279, 0.8925], ["B", 0.1201, 0.9046, 0.6573], ["N", 0.9258, 0.7361, 0.2954], ["Al", 0.5444, 0.3133, 0.3803], ["N", 0.1855, 0.2378, 0.6164], ["O", 0.0344, 0.6551, 0.995], ["N", 0.6263, 0.4448, 0.451], ["B", 0.3262, 0.8066, 0.0097], ["Al", 0.0979, 0.4052, 0.2985], ["N", 0.0264, 0.6352, 0.6323], ["B", 0.1044, 0.7363, 0.0451], ["O", 0.9814, 0.0246, 0.3679], ["Al", 0.5084, 0.6276, 0.9755], ["N", 0.6977, 0.0943, 0.0404], ["N", 0.3485, 0.8605, 0.4462], ["Al", 0.2958, 0.7163, 0.4111], ["O", 0.4013, 0.3186, 0.4577], ["Al", 0.5538, 0.9485, 0.6598], ["Al", 0.5807, 0.0728, 0.3935], ["N", 0.3625, 0.4279, 0.0513], ["O", 0.913, 0.2795, 0.548], ["O", 0.8461, 0.0442, 0.5536], ["N", 0.0981, 0.2341, 0.8683], ["N", 0.344, 0.9171, 0.9497], ["Al", 0.1929, 0.8907, 0.8876], ["Al", 0.868, 0.5696, 0.2614], ["O", 0.8789, 0.1457, 0.9341], ["B", 0.3337, 0.8144, 0.7128], ["Al", 0.0323, 0.9735, 0.0988], ["Al", 0.0055, 0.0937, 0.8451], ["N", 0.4222, 0.7469, 0.0865], ["B", 0.3629, 0.9728, 0.4992], ["N", 0.2925, 0.0677, 0.5441], ["B", 0.6924, 0.7939, 0.978], ["B", 0.2646, 0.3703, 0.1085], ["Al", 0.2029, 0.5464, 0.5276], ["O", 0.4834, 0.1638, 0.3079], ["Al", 0.0961, 0.6761, 0.2908], ["N", 0.5649, 0.5183, 0.0913], ["N", 0.2626, 0.6855, 0.2497], ["O", 0.6736, 0.039, 0.2599], ["B", 0.4796, 0.8457, 0.4471], ["B", 0.0641, 0.5253, 0.6826], ["N", 0.841, 0.4884, 0.4023], ["N", 0.6563, 0.0736, 0.722], ["N", 0.4834, 0.0627, 0.8909], ["B", 0.8525, 0.7738, 0.3926], ["B", 0.2289, 0.2493, 0.92], ["Al", 0.6307, 0.1069, 0.8846], ["Al", 0.6995, 0.4475, 0.0442], ["O", 0.4556, 0.2191, 0.6721], ["N", 0.4637, 0.4323, 0.2619], ["B", 0.0718, 0.7238, 0.5532], ["Al", 0.0749, 0.2954, 0.4999], ["O", 0.0769, 0.9837, 0.9452], ["B", 0.6468, 0.7759, 0.7856], ["N", 0.0686, 0.2355, 0.3401], ["B", 0.0755, 0.3002, 0.978], ["Al", 0.7807, 0.9819, 0.6842], ["B", 0.4253, 0.1025, 0.2173], ["Al", 0.6423, 0.4806, 0.6111], ["O", 0.8834, 0.755, 0.7868], ["N", 0.6734, 0.8304, 0.0995], ["N", 0.5034, 0.0213, 0.1414], ["N", 0.0347, 0.5387, 0.2284], ["B", 0.95, 0.8166, 0.1995], ["Al", 0.6027, 0.5113, 0.2701], ["Al", 0.8727, 0.6777, 0.6564], ["B", 0.4579, 0.4536, 0.1339], ["N", 0.0441, 0.8479, 0.5728], ["N", 0.8362, 0.4971, 0.1102], ["N", 0.41, 0.5505, 0.869], ["B", 0.1886, 0.1061, 0.6104], ["B", 0.3409, 0.7045, 0.1699], ["B", 0.8824, 0.3752, 0.076], ["O", 0.5799, 0.266, 0.8705], ["Al", 0.327, 0.4261, 0.3631], ["N", 0.3113, 0.1094, 0.1728], ["Al", 0.6117, 0.2074, 0.6376], ["N", 0.0062, 0.4221, 0.722], ["N", 0.5242, 0.5689, 0.6687], ["B", 0.8238, 0.5697, 0.4975], ["B", 0.8696, 0.8546, 0.846], ["N", 0.7084, 0.3517, 0.2825], ["N", 0.7982, 0.5355, 0.6203], ["N", 0.2408, 0.3651, 0.2319], ["N", 0.1419, 0.6871, 0.453], ["O", 0.2988, 0.1477, 0.9144], ["B", 0.3565, 0.445, 0.9162], ["N", 0.8175, 0.6999, 0.4898], ["Al", 0.3773, 0.0597, 0.0266], ["N", 0.8045, 0.2753, 0.0993], ["O", 0.5411, 0.8314, 0.324], ["B", 0.4248, 0.9577, 0.8541], ["Al", 0.9931, 0.992, 0.5247], ["N", 0.6948, 0.3372, 0.696], ["N", 0.0633, 0.8114, 0.1456], ["N", 0.8813, 0.924, 0.1587], ["Al", 0.8274, 0.0034, 0.2957], ["B", 0.7884, 0.8841, 0.0774], ["B", 0.6284, 0.0573, 0.1406], ["N", 0.2138, 0.7641, 0.9948], ["N", 0.188, 0.2917, 0.0411], ["N", 0.5043, 0.9748, 0.5], ["N", 0.4266, 0.8996, 0.7434], ["O", 0.3393, 0.5662, 0.4487], ["O", 0.1899, 0.5022, 0.6799], ["O", 0.8982, 0.9646, 0.7887], ["N", 0.804, 0.8539, 0.9543], ["Al", 0.9947, 0.5305, 0.0685], ["N", 0.6831, 0.8443, 0.6967], ["Al", 0.1827, 0.2034, 0.2074], ["Al", 0.154, 0.3467, 0.7433], ["Al", 0.4215, 0.2152, 0.8292], ["N", 0.852, 0.1744, 0.3027], ["B", 0.9897, 0.1434, 0.2977], ["N", 0.6191, 0.7282, 0.8963]]}, "run_times": ["r²SCAN and HSE06 on the channel's crystal in our DFT code (8 atoms): 26 s on 16 vCPUs (Intel Xeon).", "melt, quench and vibrations of the glass with PET-MAD, 6 runs (139 atoms): 1,760 to 4,435 s each on 4 vCPUs (AMD EPYC, Intel Xeon).", "r²SCAN relaxation of the glass in our DFT code, 6 runs (139 atoms): 171 to 433 s each on 16 vCPUs (AMD EPYC, Intel Xeon).", "levels of the glass in our DFT code, once with HSE06 and twice with dielectric-dependent PBE0, 6 runs (139 atoms): 123 to 656 s each on 16 vCPUs (AMD EPYC, Intel Xeon).", "melt and quench of the insulator on the channel with PET-MAD, 10 runs (264 atoms): 1,373 to 1,702 s each on 16 vCPUs (AMD EPYC, Intel Xeon).", "r²SCAN relaxation of the stack in our DFT code, 10 runs (264 atoms): 94 to 337 s each on 16 vCPUs (AMD EPYC, Intel Xeon)."]}